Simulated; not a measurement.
{"formula": "CsCdAuS2", "space_group": "Cmme", "property": "relaxed structure and ground state", "method": {"name": "BLYP", "program": "dft", "in_general": "The crystal is relaxed with density functional theory in a plane-wave PAW code, using BLYP, a GGA functional, with spin. DFT starts from a learned potential's guess (PET-MAD or PET-OMat) where that lies near the starting structure, and from the starting structure too where the guess goes far. A few collinear magnetic orders are tried wherever a moment survives, and the relaxation keeps the starting symmetry unless such an order lowers it. All this is at 0 K, for perfectly ordered crystals, without zero-point energy, spin–orbit coupling, a Hubbard U or long-range dispersion forces."}, "structure": {"cell": {"a": 7.151, "b": 14.455, "c": 6.454}, "sites": [["Cs", "4g", 0, 0.25, 0.2667], ["Cd", "4a", 0.25, 0, 0], ["Au", "4d", 0, 0, 0.5], ["S", "8m", 0, 0.0994, 0.7919]], "relaxed_in": "BLYP", "starting_structure": "a measured one from the Crystallography Open Database", "before_relaxation": {"space_group": "Cmme", "cell": {"a": 6.583, "b": 14.055, "c": 6.037}, "sites": [["Cs", "4g", 0, 0.25, 0.2719], ["Cd", "4a", 0.25, 0, 0], ["Au", "4d", 0, 0, 0.5], ["S", "8m", 0, 0.1087, 0.7881]]}}, "values": {"volume_Å3_per_atom": 33.36, "density_g_per_cm3": 5.04, "formation_energy_eV_per_atom": -0.815, "band_gap_eV": 1.82, "least_direct_gap_eV": 2.2, "magnetic_order": "none"}, "measured": ["Measured at an unlisted temperature: a = 6.583 Å, b = 14.055 Å and c = 6.037 Å (Chemistry - A European Journal, 1998; COD 1510375). The relaxed volume is 19.4% larger. In the measured cell, the relaxed fractional coordinates put every atom within 0.14 Å of its measured place."], "notes_on_the_results": {"notes": ["Relaxed CsCdAuS₂: space group Cmme, 10 atoms in the primitive cell, 33.36 Å³ per atom, 5.04 g/cm³", "Neighbours: Cs has 8 S (2 at 3.76, 2 at 4.03 and 4 at 4.20 Å) and 2 Au at 3.92 Å [CsS₈ cube]. Cd has 4 S at 2.66 Å [CdS₄ tetrahedron, angles 95 to 119°]. Au has 2 S at 2.37 Å (180° apart). S has 1 Au at 2.37 Å, 2 Cd at 2.66 Å and 4 Cs (1 at 3.76, 1 at 4.03 and 2 at 4.20 Å). The shortest Cd–Cd distance is 3.58 Å, Au–Au 3.58 Å and Cd–Au 3.69 Å.", "Formation energy: −0.815 eV per atom, from bcc Cs (space group Im-3m), hcp Cd (space group P6_3/mmc), fcc Au (space group Fm-3m) and orthorhombic S₈ (space group Fddd).", "Magnetism: no moments survive from a start with parallel spins.", "Band gap (BLYP): 1.82 eV, indirect, from the zone-boundary point k = (0, 1, 0.5) to Γ. The least direct gap is 2.20 eV, at Γ. Here k is in the reciprocal axes of the conventional cell."]}, "run_times": {"this_calculation": ["BLYP single point, 2 runs (10 atoms): 7 s (36 k-points, spin-polarised) and 8 s (120 k-points) on 4 vCPUs (AMD EPYC).", "BLYP relaxation, 2 runs (10 atoms, 36 k-points): 12 s (2 steps) and 39 s (6 steps) on 4 vCPUs.", "BLYP single point with band energies, 3 runs (10 atoms, 36 k-points): from 8 s (bands at 29 k-points) to 51 s (bands at 52 k-points) on 4 vCPUs, summing to 85 s.", "Together these used 10 vCPU-minutes."]}}